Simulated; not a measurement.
{"formula": "RhPd2AgIn4", "space_group": "R-3m", "property": "orbital make-up of the electronic states", "method": {"name": "r²SCAN, with Löwdin's projections of the states", "program": "our DFT code", "known_error": "In our tests on 61 crystals, our DFT code and VASP agreed within 0.05 eV on a centre and 1 point on a share nine times in ten, but another choice of orbitals often changes a share by 10 to 60% of itself, and typically moves a centre by 0.1 eV, or by 0.3 for an early metal's d and 0.7 for a metal's p."}, "notes": ["Our DFT code projects the states on free atoms' orbitals, made orthogonal by Löwdin's method, and our own script averages over energy, so counts and shares are approximate.", "A shell's centre is the mean energy of the middle 80% of its filled states, over all its element's atoms, and its marks are the means around their 10% and 90% points. Its count includes its share of the bonds, so a formally empty shell has one too.", "Energies are from the Fermi level, and states are counted down to −12 eV, or −17 for In 5s and In 5p. A shell may have gaps between its marks, so its centre is a mean and needn't be a level. Weight in a distant band can pull a mark far out, and the centre too.", "Densities of states are of both spins, and are converged to about 5%, except beside narrow peaks and in dips. Those at the Fermi level are averaged over about 0.1 eV, so beside a steep edge they take in its tail.", "The rest of the states lies in shells that aren't named, such as most elements' outer s, or in no orbital, as between the atoms. Most metals' empty p shells aren't projected on, so their neighbours' counts and shares take in part of that weight.", "These states are calculated without spin–orbit coupling, which would split In 5p."], "values": {"filled_shells": {"Rh 4d": {"electrons_per_atom": 8.6, "centre_eV": -2.31, "lower_mark_eV": -4.2, "upper_mark_eV": -0.9}, "Pd 4d": {"electrons_per_atom": 9.4, "centre_eV": -3.39, "lower_mark_eV": -4.9, "upper_mark_eV": -2.0}, "Ag 4d": {"electrons_per_atom": 9.8, "centre_eV": -5.76, "lower_mark_eV": -6.7, "upper_mark_eV": -4.4}, "In 5s": {"electrons_per_atom": 1.0, "centre_eV": -6.79, "lower_mark_eV": -9.1, "upper_mark_eV": -2.6}, "In 5p": {"electrons_per_atom": 2.1, "centre_eV": -3.99, "lower_mark_eV": -7.8, "upper_mark_eV": -0.8}}, "states_at_the_fermi_level_per_eV_per_atom": 0.42, "mean_states_per_eV_per_atom_in_ranges_from_the_fermi_level": {"−1.5 to 0 eV": 0.43, "−0.3 to 0 eV": 0.38, "0 to 0.3 eV": 0.4, "0 to 1.5 eV": 0.29}, "shares_at_the_fermi_level_percent": {"In 5p": 38, "Rh 4d": 27, "Pd 4d": 14, "In 5s": 12, "Ag 4d": 1, "the rest": 8}, "states_at_the_fermi_level_per_eV_per_atom_of_its_element": {"Rh 4d": 0.89, "Pd 4d": 0.23, "Ag 4d": 0.039, "In 5s": 0.099, "In 5p": 0.32}}, "structure": {"cell": {"a": 4.646, "c": 22.753}, "sites": [["Rh", "3a", 0, 0, 0], ["Pd", "6c", 0, 0, 0.2464], ["Ag", "3b", 0, 0, 0.5], ["In", "6c", 0, 0, 0.121], ["In", "6c", 0, 0, 0.3702]], "relaxed_in": "r²SCAN", "starting_structure": "a calculated one from the Alexandria database"}, "ground_state": {"method": "r²SCAN", "program": "our DFT code", "energy_above_hull_meV_per_atom": 84, "magnetic_order": "none"}, "notes_on_the_results": {"notes": ["Within 1.5 eV of the Fermi level the density of states, per eV and atom and averaged over about 0.1 eV, is highest (0.78) at −1.15 eV. It stays above half of that from −1.43 to −0.88 eV. Within 1.5 eV of the Fermi level it is lowest (0.23) at +0.90 eV."]}, "run_times": {"this_property": ["Our DFT code, r²SCAN single point with density of states (8 atoms, 9×9×9 k-mesh, 17×17×17 k-mesh for the density of states): 36 s on 16 vCPUs (AMD EPYC)."]}}